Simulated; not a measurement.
{"formula": "Cu2ZnSiSe4", "space_group": "Pmn2_1", "property": "core-level binding energy in X-ray photoemission", "of": {"line": "Si 2p3/2"}, "method": {"name": "HSE06 without the valence electrons' spin–orbit coupling, with a core electron taken out of one atom in a supercell of 32 atoms, and the valence electrons relaxed (ΔSCF)", "program": "dft", "known_error": "In our tests without moments, this calculation in HSE06 missed 25 measured lines of B to Ti by 0.45 eV on average, mostly on the low side."}, "notes": ["The hole leaves the supercell charged. The DFT code adds 0.30 eV for its periodic images, with the electrons' permittivity of 7.7 to 8.3 that it gives in r²SCAN.", "Counted from the valence band's top, an energy tells as much of that top as of the atom's charge, and a spectrum that is counted from the Fermi level would lie higher.", "The energies are the calculation's own, with no measured line to set their scale. In the supercell, the DFT code's search for a lower state of the electrons was off. Satellites, vibrations and surfaces are left out.", "The remaining notes are on the crystal's structure and ground state.", "r²SCAN puts Cu's and Ag's filled d levels too high, so such a compound's gap is typically 0.6 to 1.1 eV too narrow, and can close."], "structure": {"cell": {"a": 7.738, "b": 6.772, "c": 6.452}, "sites": [["Cu", "4b", 0.2478, 0.1732, 0], ["Zn", "2a", 0, 0.3484, 0.4899], ["Si", "2a", 0, 0.6688, 0.99], ["Se", "2a", 0, 0.3494, 0.8726], ["Se", "2a", 0, 0.6813, 0.3472], ["Se", "4b", 0.2399, 0.8369, 0.8704]], "relaxed_in": "r²SCAN", "starting_structure": "a calculated one from the Materials Project"}, "values": {"binding_energy_from_the_valence_band_top_eV": 100.78, "counted_from": "the valence band's top"}, "ground_state": {"method": "r²SCAN", "program": "dft", "energy_above_hull_meV_per_atom": 4, "magnetic_order": "none"}, "notes_on_the_results": {"notes": ["The same calculation in plain r²SCAN gives 102.84 eV. Part of that difference is the core's own, and alike in all of the element's crystals."]}, "run_times": {"this_property": ["HSE06 single point (16 atoms, 32 k-points): 1.8 min on 16 vCPUs (AMD EPYC).", "r²SCAN DFPT permittivity and Born charges with their ground state (16 atoms, 96 k-points, 1,440-point k-mesh for the field's response in a reduced basis): 8.5 min on 16 vCPUs (AMD EPYC).", "pydefect, image-charge correction: 2 s on 4 vCPUs (Intel Xeon).", "HSE06 ΔSCF core-level binding energy from a ground state and a spin-polarised core-hole run (32 atoms, 16 k-points): 15 min on 32 vCPUs (AMD EPYC).", "r²SCAN single point (16 atoms, 32 k-points): 29 s on 4 vCPUs (AMD EPYC).", "r²SCAN ΔSCF core-level binding energy from a ground state and a spin-polarised core-hole run (32 atoms, 16 k-points): 46 s on 16 vCPUs (AMD EPYC).", "Together these used 11 vCPU-hours."]}}